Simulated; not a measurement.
{"formula": "Na6Au2O", "space_group": "Fm-3m", "property": "electric field gradients and quadrupole couplings", "method": {"name": "r²SCAN", "program": "dft", "known_error": "In our tests on 74 crystals, 83 quadrupole couplings of various elements lay typically 10% from the measured ones, and within 25% four times in five, though small ones can be far off."}, "notes": ["The gradients are for atoms at rest. Vzz is the tensor's principal value of largest size. A coupling is the size of eQVzz/h, for the isotope's tabulated quadrupole moment Q (Stone, IAEA, INDC(NDS)-0833, 2021).", "Spin–orbit coupling is left out, which can move the gradients at and beside Au. In our tests it moved some heavy elements' by next to nothing, and Bi's in Bi₂Se₃ by over half."], "values": {"sites": {"Na": {"Vzz_1e21_V_per_m2": -2.28, "asymmetry": 0.0, "Vzz_axis": "along ⟨100⟩ (towards a neighbouring O)", "isotope": "23Na", "quadrupole_coupling_size_MHz": 5.73, "highest_NQR_line_MHz": 2.87}, "Au": {"Vzz_1e21_V_per_m2": 0.0}, "O": {"Vzz_1e21_V_per_m2": 0.0}}}, "structure": {"cell": {"a": 9.295}, "sites": [["Na", "24e", 0.2376, 0, 0], ["Au", "8c", 0.25, 0.25, 0.25], ["O", "4a", 0, 0, 0]], "relaxed_in": "r²SCAN", "starting_structure": "a calculated one from the Alexandria database"}, "ground_state": {"method": "r²SCAN", "program": "dft", "energy_above_hull_meV_per_atom": 64, "magnetic_order": "none"}, "notes_on_the_results": {"notes": ["Among the atoms of Na, Vzz lies along 3 different directions.", "The remaining notes are on the crystal's structure and ground state.", "Spin–orbit coupling takes the ground state's density of states at the Fermi level from 0.24 to 0.29 per eV per atom."]}, "run_times": {"this_property": ["r²SCAN single point with electric field gradients, 2 runs (9 atoms): 16 s (1,024 k-points) and 23 s (2,000 k-points) on 4 vCPUs (Intel Xeon)."]}}